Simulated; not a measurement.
{"formula": "Sr4Ca3Zn2", "space_group": "C2/m", "property": "relaxed structure and formation energy", "method": {"name": "r²SCAN", "program": "dft", "known_error": "On alloys and other crystals with few anions or none in our tests, it missed measured formation enthalpies by 0.05 eV per atom and volumes by 1.5% on average. Its competing phases and elements may have used any of our builds. Put on one zero, their energies agreed within 0.13 meV per atom in nine of ten, but about one magnetic run in fifty ended in another state."}, "notes": ["A learned potential took the relaxation's first steps, and DFT finished it. No distortion of lower symmetry was looked for, except any that an order of spins or orbitals brings, so the crystal may be unstable against one.", "The hull is built from a list of measured and predicted phases of these elements, in the same method. Most of those were relaxed by a learned potential and then loosely by DFT, which in a few left the potential's cell as it was.", "The states at the Fermi level are averaged over about 0.1 eV.", "A label such as Sr1 counts that element's sites, in the structure's order.", "The formation energy is relative to fcc Sr (ferromagnetic in r²SCAN, unlike the real metal; the moments lower that metal by about 8 meV per Sr atom), fcc Ca and hcp Zn.", "Our list of phases has no other structure of this formula, so none was compared.", "r²SCAN can give a metal moments that are too large, or that the real one lacks, and can choose the wrong order."], "caution": "Some of these results are doubtful; see the notes after them.", "structure": {"cell": {"a": 19.21, "b": 4.292, "c": 10.147, "beta": 116.05}, "sites": [["Sr", "4i", 0.2298, 0, 0.1488], ["Sr", "4i", 0.378, 0, 0.6225], ["Ca", "2a", 0, 0, 0], ["Ca", "4i", 0.073, 0, 0.6982], ["Zn", "4i", 0.3974, 0, 0.0678]], "relaxed_in": "r²SCAN", "before_relaxation": {"source": "a calculated one from the Alexandria database", "space_group": "C2/m", "cell": {"a": 19.131, "b": 4.291, "c": 10.14, "beta": 116.37}, "sites": [["Sr", "4i", 0.2301, 0, 0.1514], ["Sr", "4i", 0.3773, 0, 0.6196], ["Ca", "2a", 0, 0, 0], ["Ca", "4i", 0.0743, 0, 0.6956], ["Zn", "4i", 0.4003, 0, 0.0691]]}}, "values": {"formation_energy_eV_per_atom": -0.073, "energy_above_hull_meV_per_atom": 42, "cohesive_energy_eV_per_atom": 1.89, "band_gap_eV": 0.0, "states_at_fermi_level_per_eV_per_atom": 0.77, "unenhanced_sommerfeld_coefficient_mJ_per_K2_per_mol_of_atoms": 1.81, "density_g_per_cm3": 2.66, "volume_Å3_per_atom": 41.75, "magnetic_order": "ferromagnetic", "kind_of_order_is_decided_in_this_method": false, "net_moment_μB_per_formula_unit": 0.59, "dimensions_of_bonding": 3, "is_polar": false, "nearest_neighbours_Å": {"Ca–Zn": 3.06, "Sr–Zn": 3.27}, "neighbours": {"Sr1": "3 Zn (2 at 3.27 and 1 at 3.66 Å), 4 Ca (1 at 3.99, 2 at 4.02 and 1 at 4.23 Å) and 7 Sr at 4.05 to 4.38 Å", "Sr2": "2 Zn at 4.07 and 4.37 Å, 6 Ca (2 at 4.09, 2 at 4.11 and 2 at 4.33 Å) and 5 Sr (2 at 4.29, 2 at 4.30 and 1 at 4.38 Å)", "Ca1": "4 Zn at 3.19 Å, 2 Ca at 3.89 Å and 6 Sr (2 at 3.99 and 4 at 4.11 Å)", "Ca2": "2 Zn at 3.06 Å (89° apart), 4 Ca (1 at 3.76, 1 at 3.89 and 2 at 4.29 Å) and 7 Sr at 4.02 to 4.33 Å", "Zn": "4 Ca (2 at 3.06 and 2 at 3.19 Å) and 3 Sr (2 at 3.27 and 1 at 3.66 Å)"}, "energy_above_that_mixture_meV_per_atom": 42}, "notes_on_the_results": {"notes": ["A rougher run with slight opposed spins ended close enough in energy to parallel spins that those may not be the lowest, so the kind of order isn't decided."]}, "run_times": {"relaxation_and_ground_state": ["The learned potential PET-MAD, first guess at the structure, which DFT may not use (9 atoms): 14 s on 4 vCPUs (AMD EPYC).", "r²SCAN single point, 2 runs (9 atoms): 13 s (96 k-points, light settings) and 45 s (36 k-points, spin-polarised) on 4 vCPUs (AMD EPYC).", "r²SCAN single point, 17 runs (spin-polarised, light settings): from 15 s (9 atoms, 108 k-points) to 1.7 min (36 atoms, 40 k-points) on 16 vCPUs (AMD EPYC), summing to 12 min.", "r²SCAN relaxation, 4 runs (9 atoms): from 15 s (108 k-points, 7 steps) to 36 s (108 k-points, spin-polarised, 5 steps) on 16 vCPUs (AMD EPYC), summing to 1.8 min.", "r²SCAN single point with band energies (9 atoms, 240 k-points, bands at 204 k-points, spin-polarised): 44 s on 16 vCPUs (AMD EPYC).", "Together these used 3.9 vCPU-hours."]}}